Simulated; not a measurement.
{"formula": "YPtGa2", "space_group": "Cmcm", "property": "optical response and colour of a metal", "method": {"name": "r²SCAN", "program": "dft", "known_error": "In our tests on 21 metals, its reflectance near 633 nm missed the measured one by 4 percentage points in the median, but by 19 to 28 in copper, TiN and AuAl₂, and in an earlier test by 38 in VN."}, "notes": ["The spectrum is that of independent particles, without local fields or spin–orbit coupling. The free electrons' damping isn't calculated, but taken as 0.1 eV. The transitions between bands are smeared by 0.1 eV, and their lifetimes, which would smooth peaks and dips, are left out.", "A reflectance is a flat surface's at normal incidence, and the colour is that of its mirror reflection in daylight. They and ε are means over polarisations. The film is free-standing and has that mean ε, and the sunlight is AM1.5G. The sphere is far smaller than the wavelength, and a value for a range is a mean over photon energy. The dip is the lowest clear local minimum from 390 to 750 nm, and its place is only rough.", "The lowest plasmon is taken as the first energy at which ε₁ rises through zero with an ε₂ under 2, or under 5 if that zero is sharp. The strongest peak of energy loss can lie far higher. Over 8 eV ε₁ often grazes zero, so the plasmon can be many eV wide, and another zero could have counted. Its energy hasn't been tested against measurement."], "structure": {"cell": {"a": 4.364, "b": 10.134, "c": 6.627}, "sites": [["Y", "4c", 0, 0.0859, 0.25], ["Pt", "4c", 0, 0.7971, 0.25], ["Ga", "8f", 0, 0.3695, 0.0536]], "relaxed_in": "r²SCAN", "starting_structure": "a calculated one from the Alexandria database"}, "values": {"unscreened_plasma_energy_of_free_electrons_eV": 4.36, "least_unscreened_plasma_energy_over_polarisations_eV": 3.85, "polarisation_of_plasmon_and_onset": "along a", "lowest_plasmon_eV": 14.32, "interband_onset_eV": null, "reflectance_percent": {"450 nm": 47, "550 nm": 53, "633 nm": 54, "650 nm": 54}, "permittivity_at_633_nm": {"ε1": 0.47, "ε2": 23}, "dip_in_reflectance": {"wavelength_nm": 460, "reflectance_percent": 46}, "interband_ε2": {"0.5 eV": 30, "0.75 eV": 25, "1 eV": 22, "1.25 eV": 16, "1.5 eV": 23, "2 eV": 22, "3 eV": 15, "5 eV": 11}, "colour_CIELAB": {"L*": 78, "a*": 0, "b*": 6, "C*": 6}, "sunlight_absorbed_by_an_opaque_piece_percent": 45, "daylight_through_a_10_nm_film_percent": 24, "width_of_hyperbolic_range_eV": 0.0, "absorption_of_a_small_sphere_in_water_um2_per_um3": {"400 to 700 nm": 15, "700 to 1350 nm": 5.8}, "mean_interband_ε2_from_800_to_2500_nm": 22}, "ground_state": {"method": "r²SCAN", "program": "dft", "energy_above_hull_meV_per_atom": 0, "magnetic_order": "none"}, "notes_on_the_results": {"notes": ["The free electrons' plasma energy is 4.36 eV (5.0 along a, 4.1 along b and 3.9 along c). The plasmon is given for light polarised along a, where the crystal conducts best. That polarisation's ε₁ first rises through zero at 1.63 eV, but with an ε₂ of 12 that is too damped to count as a plasmon. The lowest zero that is sharp, or has little loss, is the plasmon at 14.32 eV.", "Up to 8 eV, the mean ε₂ of the transitions between bands has local peaks of 29 at 1.7 eV and 7.4 at 7.1 eV. For light polarised along a, the ε₂ of the transitions between bands is already over 1 at 0.3 eV, the lowest energy that is looked at, so no onset is given. A clear window, in which it stays under 1 just above the plasmon, is looked for only where the plasmon lies under 5 eV.", "At 633 nm, by axis, ε is 5.4 + 14i along a, 1.3 + 28i along b and −5.3 + 27i along c. Depending on the polarisation, it reflects 43% along a, 58% along b and 62% along c, a contrast of 20 points by the unrounded values.", "The absorption of a small sphere of it in water has no strong, clear peak between 0.5 and 5 eV, but rises to 49 μm² per μm³ by 5 eV. The sphere's plasmon needs ε₁ near −3.5 and a small ε₂.", "From 2.85 eV to 5.18 eV, ε₁ is negative for one polarisation and positive for another, and that is the widest of several such stretches. But to count as hyperbolic it has to be larger in size than ε₂ in both, and no such range is 0.05 eV wide. Within that stretch it comes nearest at 4.23 eV, where ε is 4.6 + 12i along a, −3.0 + 8.0i along b and −0.27 + 11i along c."]}, "run_times": {"this_property": ["r²SCAN single point with independent-particle optics (8 atoms, 480 k-points, 64 empty bands, k·p interpolation between the k-points): 34 min on 4 vCPUs (AMD EPYC)."]}}